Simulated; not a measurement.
{"formula": "Pb2Nb2O3(SeO3)4", "space_group": "C2/c", "property": "each d shell's own U and V, and the gap and moments with them", "method": {"name": "linear response for U and V in r²SCAN, starting from the crystal as relaxed in r²SCAN", "program": "dft", "settings": {"element": "Nb"}, "run_in": "r²SCAN+U+V", "as_run": ["The DFT code calculated U and V by linear response in r²SCAN, without spin and with no atom moved, and repeated that until they were self-consistent."], "by_quantity": ["band gap: r²SCAN with its own U and V"], "in_general": "U, the repulsion within a d shell, and V, that with the ligands' p shells, come from their occupations' response to shifted levels, self-consistently in r²SCAN, on the ground state's structure and magnetic order. A U belongs to its functional and orbitals, here the 2+ ions'. Gaps missed measured ones by 0.4 eV on average in chlorides, bromides and chalcogenides, and 1 in oxides. MnF₂'s is over 3 eV too narrow. The DFT code calculates the states, their responses and each U and V. Our own scripts take means, gaps and orbitals' shares from its outputs, and the middle of any V that it gives only as a range.", "caveats": ["U and V are calculated, but the orbitals on which they act were chosen here partly for giving gaps nearer to some measured ones, perhaps including this crystal's."]}, "notes": ["The DFT code calculated U and V by linear response in r²SCAN, without spin and with no atom moved, and repeated that until they were self-consistent."], "structure": {"cell": {"a": 26.686, "b": 7.062, "c": 7.706, "beta": 94.37}, "sites": [["Pb", "8f", 0.2033, 0.1111, 0.3125], ["Nb", "8f", 0.071, 0.492, 0.2385], ["Se", "8f", 0.0797, 0.0754, 0.5147], ["Se", "8f", 0.1888, 0.3911, 0.9384], ["O", "4e", 0, 0.4974, 0.25], ["O", "8f", 0.0747, 0.2286, 0.6891], ["O", "8f", 0.0754, 0.2236, 0.3363], ["O", "8f", 0.0753, 0.4259, 0.0149], ["O", "8f", 0.1407, 0.0221, 0.5307], ["O", "8f", 0.1485, 0.4957, 0.2866], ["O", "8f", 0.217, 0.2343, 0.813], ["O", "8f", 0.2339, 0.4373, 0.4515]], "relaxed_in": "r²SCAN", "starting_structure": "a measured one from the Crystallography Open Database"}, "values": {"mean_U_by_linear_response_in_r²SCAN_in_eV": 4.63, "mean_V_to_the_ligands_by_linear_response_in_r²SCAN_in_eV": 1.43, "band_gap_by_r²SCAN+U+V_in_eV": 3.86, "band_gap_by_r²SCAN+U_with_its_own_U_and_no_V_in_eV": 3.54, "largest_moment_of_an_atom_by_r²SCAN+U+V_in_μB": 0}, "notes_on_the_results": {"notes": ["U: Nb 4.63 eV. V: Nb–O 1.51 eV at 1.80 Å and 1.29 eV at 2.20 Å, with 1.30 to 1.55 eV at lengths between.", "Raising the d levels of one Nb atom drives electrons out of its shell at 0.349 per eV with the potential held, and at 0.152 once the other electrons have responded. U is roughly the difference of those two rates' reciprocals.", "Occupations of the natural d orbitals, out of 1: Nb, 2.66 electrons, 0.34, 0.30, 0.26, 0.23, 0.20 of each spin.", "Band gap: U and V give 3.86 eV, the same U alone gives 3.54 eV, and plain r²SCAN gives 3.05 eV.", "Within 0.3 eV of the k-mesh's band edges, the valence band is 67% O p, 6% Se p and 27% other orbitals, and the conduction band 59% Nb d, 13% O p, 12% Se p and 15% other orbitals. Here d is counted on the 2+ ions' orbitals, and the other orbitals are all the rest, such as s bands and the other cations' empty shells."]}, "run_times": {"this_calculation": ["r²SCAN+U+V self-consistent Hubbard parameters by DFPT with ground states and bands (46 atoms, 6 k-points, 6-point q-mesh): 53 min on 60 vCPUs (AMD EPYC)."]}}